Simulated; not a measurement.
{"subject": "InGaZnO₄ with Zr on 4% of the Ga sites (4.9×10²⁰ cm⁻³)", "series": ["Dopants on 4% of the Ga sites of InGaZnO₄ (4.9×10²⁰ cm⁻³)", "Zr on Ga in InGaZnO₄"], "host": {"name": "InGaZnO₄", "space_group": "R3m", "conventional_vectors_ang": {"a": [-1.655, 2.867, 0.0], "b": [3.311, 0.0, 0.0], "c": [0.0, 0.0, -25.765]}, "about": "Its lattice was relaxed beforehand in our DFT code, with r²SCAN. It's a crystal with its Ga and Zn in separate layers. Real IGZO has those mixed, and in transistors is mostly amorphous.", "conduction_edge_at": "Γ", "valence_edge_at": "0.33 of the way from Γ to Z"}, "cell": {"about": "One neutral dopant in a periodic cell with the undoped lattice, so the dopants form an ordered array, all of them substitutional, with no pairs, clusters or compensating defects. It doesn't show whether so much can be dissolved, or how much of it would be active in a real sample. In particular, one neutral dopant can't form a negative DX centre by taking another's electron.", "formula": "Zn25In25Ga24O100Zr", "nearest_dopants_apart_ang": 12.8, "vectors_ang": [[0.0, -9.557, -8.588], [8.277, -4.779, 8.588], [-8.277, -4.779, 8.588]]}, "structure": {"method": "r²SCAN in VASP 6.6.1 (our patched build), on a k-mesh of 3×3×3, through Γ, with our own optimiser. PBEsol first relaxed 6 starts with no symmetry in a cell of 63 atoms: the dopant on its site, with its neighbours moved out or in, with a bond broken in either of two ways, and shaken. r²SCAN then relaxed the lowest few there, each with the symmetry that it nearly had, and the best once more with no symmetry and a bond stretched. The lowest, and up to three others that might be lower at this concentration, were then relaxed in this cell. A form with less symmetry is taken only if it's lower by about 0.03 eV. In r²SCAN, a dopant whose valence differs from the replaced atom's began with a moment, and unless one is given lost it, or was lower without it. A hybrid's own relaxation, which wasn't run, might trap a carrier that this leaves free.", "site": "Ga site, beside 5 O", "point_group": "3m", "keeps_the_site's_symmetry": true, "dopant's_move_ang": 0.02, "bonds_ang": ["O 1.993", "O 1.993", "O 1.993", "O 2.067", "O 2.075"], "the_replaced_atom's_bonds_ang": ["O 1.911", "O 1.911", "O 1.911", "O 1.954", "O 1.971"], "atoms_near_the_dopant_ang": ["Zr 0.000 0.000 0.000", "O -1.726 0.997 0.014", "O 1.726 0.997 0.015", "O 0.000 -1.993 0.015", "O 0.000 0.000 2.067", "O 0.000 0.000 -2.075", "Zn -1.712 0.989 -2.581", "Zn 1.712 0.989 -2.581", "Zn 0.000 -1.977 -2.581", "Ga 3.376 -0.007 0.034", "Ga -3.376 -0.007 0.034", "Ga -1.694 -2.921 0.034", "Ga 1.694 -2.921 0.034", "Ga 1.682 2.927 0.034", "Ga -1.682 2.927 0.034", "In -1.676 0.967 3.127", "In 1.676 0.968 3.127", "In 0.000 -1.935 3.127", "O 3.313 -1.913 0.007", "O -3.313 -1.913 0.007", "O 0.000 3.826 0.007", "O 3.308 0.002 -1.937", "O -3.308 0.002 -1.937", "O -1.653 -2.866 -1.937", "O 1.652 -2.866 -1.937", "O 1.656 2.864 -1.937", "O -1.656 2.864 -1.937", "O 3.300 0.007 1.983", "O -3.300 0.007 1.983", "O -1.644 -2.861 1.983", "O 1.645 -2.861 1.983", "O 1.656 2.855 1.983", "O -1.656 2.855 1.983"]}, "lattice_strain": {"method": "r²SCAN in VASP 6.6.1 (our patched build): the doped cell's stress, less the undoped cell's and corrected for the plane waves' cutoff and the forces left on its atoms, over the host's stiffness. This is the strain that would free the cell, to first order, averaged over the dopant's orientations. It includes the free carriers' own effect. The bands below are at the undoped lattice, and the gap's further change is the undoped host's under this strain, in r²SCAN.", "known_error": "Against measured lattices, for 17 dopants in Si, Ge, diamond, GaAs, GaSb and two oxides, the median error in the strain over the dopants' density was 0.25 Å³, or 9%, with every sign right, which passed our check. In those oxides, Nb's in SrTiO₃ was 1% too large, and Sn's in In₂O₃ 37% too small. It has no layered host.", "mean_linear_strain_percent": 0.227, "by_axis_percent": {"across c": 0.23, "along c": 0.222}, "linear_strain_over_the_dopants'_density_ang3": 4.64, "gap's_further_change_eV": -0.026}, "bands": {"method": "Each method is a self-consistent run in VASP 6.6.1 (our patched build) on the structure above, with a Gaussian smearing of 0.08 eV and no spin–orbit coupling. Our own script unfolds its orbitals by projecting them on the host's Bloch states. A doped cell's band edge is where most of the weight of the host's edge state has gone, so the dopant's own states may lie in the gap beyond it. Where the dopant splits degenerate states, an edge or valley is the mean of those that fold onto one k-point of the cell. Changes are from the same cell with no dopant, and an edge's own shift is against the mean potential at the cores of the host's atoms beyond the dopant's neighbours. A share on an atom is that of the weight within all the atoms' spheres. Carriers count as free where over half of their orbital (or 35%, if that gives a whole number of them) lies on the host's few states nearest the edge, or nearly all on its nearest dozen, and the edge itself holds some. Two filled orbitals that share one such state evenly count as one. The plane waves reach 430 eV, with the PAW files Ga_d_GW, In_d_GW, O_GW, Zn_GW and Zr_sv. The undoped host's Fermi surface for that many carriers comes from fine k-meshes of its primitive cell, in the same method, at 0 K, and gives the rigid bands' values. The unfolded band's shift and slope at one pair of k-points then give the values with the dopant, and those with the same carriers in a uniform background in its place. Those points lie away from the array's Bragg planes, on HSE06's surface for the nearest of 0.5, 1, 2 or 3 carriers in the cell. An ordered array also slows an orbital just by mixing in the host's states that it folds nearby, as a random alloy wouldn't. So the slope is divided by that which the same mixture of up to 14 of the nearest would have in the rigid bands. The Fermi level and the edges keep the array's repulsion between those states, except among nearly level ones, whose mean is taken. The optical mass is ne²/ε₀ωp², with ωp unscreened, so a measured plasma edge lies lower by about √ε∞. It has no enhancement by phonons. None of these functionals has the carriers' dynamical screening, which narrows a real doped crystal's gap, and only the hybrid has part of their exchange. The absorption edge is the lowest vertical transition that the carriers don't block, whether or not it's allowed, with no excitons or band tails. The band that holds no carriers is taken to shift as its edge does. The array folds host states near the conduction edge onto each other, and the dopant's self-consistent potential mixes them. The scattering potential is the root-mean-square matrix element between those that first become nearly level, about 0.80 eV from the edge and 0.50 Å⁻¹ apart, times the cell's volume. Where a second band is nearly level at the same wavevector, the mean includes the element with it too, which may be zero by symmetry. In the Born approximation the rate of scattering between them goes as its square. It isn't a mobility, and says nothing of scattering between other states. It's left out where the dopant mixes them strongly with further levels. Levels are from the doped cell's valence edge, and their ranges are over the k-points that were run. The dopant's own are the states with over a quarter of their weight on it, within the energies that were looked at.", "known_error": "The masses missed our check against measured plasma energies: for 10 pairs of host and dopant, HSE06's median error was 32%, and the meta-GGAs' 19 to 34%. In HSE06, Mo in In₂O₃ got no mass, and counts as a miss. P in Ge was within 1%, Sn in In₂O₃ about 10% too light, C in GaAs 45% too heavy, and Nb in SrTiO₃ 65% too light. Two labs' masses for Al in ZnO themselves differ by a factor of 1.8. The rise of the absorption edge, or of the Fermi level over the valence edge, missed our check: for 10 donors in oxides and GaN, HSE06's was always above the measured one, by a median of 0.24 eV, or 82%, and the meta-GGAs' by 0.23 to 0.29 eV. It had the right order in 39 of the 41 pairs of one lab's samples that differ by over 0.05 eV. The gap's narrowing by carriers missed our check: for Si in β-Ga₂O₃ and Zn in GaAs, HSE06 gave only about 12% of that inferred from measurements, and the meta-GGAs about 5%. In our tests on F in ZnO and Al in Si, a cutoff of 620 eV with finer grids moved the meta-GGAs' change of gap, Fermi level and mass by at most 1%. For Al in 54 atoms of Si, a finer k-mesh moved HSE06's by 3%, 1% and under 1%. The array's shape matters. For 147 dopants in two shapes of cell, scaled to one concentration, r²SCAN's change of gap differed by a median of 0.012 eV (28% of it), and for one in ten by over 0.04 eV, or more than its own size. Between two shapes of cell, for 120 donors and acceptors in r²SCAN, the dopant's effect on the Fermi level differed by a median of 0.006 eV (2% of its depth), and for one in ten by over 0.04 eV (9%). Its effect on the mass differed by under 4% of the mass for nine in ten.", "r²SCAN, a meta-GGA": {"k_mesh": "3×3×3, through Γ", "spin": "It was run without spin.", "outcome": "Each dopant gives 1 free electron to the host's conduction band, or 4.9×10²⁰ cm⁻³.", "undoped_gap_eV": 1.749, "gap_change_eV": 0.036, "conduction_edge": {"shift_eV": 0.022, "weight_kept_percent": 98, "on_the_dopant_percent": 0.3}, "valence_edge": {"shift_eV": -0.014, "weight_kept_percent": 97, "on_the_dopant_percent": 0.1}, "free_electrons": {"with_the_dopant": {"fermi_level_above_the_conduction_edge_eV": 0.771, "fermi_level_above_the_valence_edge_eV": 2.556, "absorption_edge's_rise_eV": 0.81, "optical_mass_in_electron_masses": 0.36, "unscreened_plasma_energy_eV": 1.37}, "undoped_in_a_uniform_background": {"gap_change_eV": -0.001, "fermi_level_above_the_conduction_edge_eV": 0.789, "absorption_edge's_rise_eV": 0.791, "optical_mass_in_electron_masses": 0.353, "unscreened_plasma_energy_eV": 1.38}, "undoped_with_rigid_bands": {"fermi_level_above_the_conduction_edge_eV": 0.788, "absorption_edge's_rise_eV": 0.79, "optical_mass_in_electron_masses": 0.354, "optical_mass_by_axis": {"across c": 0.354, "along c": 0.354}, "unscreened_plasma_energy_eV": 1.38, "states_at_the_fermi_level_per_eV_cm3": 1.1e+21}}, "band_at_the_fermi_surface": {"slope_over_the_undoped_band's": 0.98, "with_only_the_seven_nearest_put_down_to_the_array": 0.98, "with_the_array's_own_slowing": 0.98, "weight_kept_percent": 99, "on_the_dopant_percent": 0.3, "on_the_replaced_atom_when_undoped_percent": 0.6}, "scattering_potential_for_electrons_eV_ang3": 19.0, "dopant's_own_levels": [{"shell": "d", "lies": "in the conduction band", "mean_eV": 4.8, "range_eV": [4.63, 5.04], "filled_percent": 0, "on_the_dopant_percent": 49}], "energies_looked_at_eV": [-1.2, 5.3]}, "TASK, a meta-GGA made for band gaps": {"k_mesh": "3×3×3, through Γ", "spin": "It was run without spin.", "outcome": "Each dopant gives 1 free electron to the host's conduction band, or 4.9×10²⁰ cm⁻³.", "undoped_gap_eV": 2.669, "gap_change_eV": 0.025, "conduction_edge": {"shift_eV": 0.005, "weight_kept_percent": 98, "on_the_dopant_percent": 0.3}, "valence_edge": {"shift_eV": -0.02, "weight_kept_percent": 97, "on_the_dopant_percent": 0.0}, "free_electrons": {"with_the_dopant": {"fermi_level_above_the_conduction_edge_eV": 0.703, "fermi_level_above_the_valence_edge_eV": 3.397, "absorption_edge's_rise_eV": 0.73, "optical_mass_in_electron_masses": 0.373, "unscreened_plasma_energy_eV": 1.35}, "undoped_in_a_uniform_background": {"gap_change_eV": -0.011, "fermi_level_above_the_conduction_edge_eV": 0.718, "absorption_edge's_rise_eV": 0.709, "optical_mass_in_electron_masses": 0.367, "unscreened_plasma_energy_eV": 1.36}, "undoped_with_rigid_bands": {"fermi_level_above_the_conduction_edge_eV": 0.714, "absorption_edge's_rise_eV": 0.716, "optical_mass_in_electron_masses": 0.369, "optical_mass_by_axis": {"across c": 0.366, "along c": 0.375}, "unscreened_plasma_energy_eV": 1.35, "states_at_the_fermi_level_per_eV_cm3": 1.2e+21}}, "band_at_the_fermi_surface": {"slope_over_the_undoped_band's": 0.99, "with_only_the_seven_nearest_put_down_to_the_array": 0.99, "with_the_array's_own_slowing": 0.99, "weight_kept_percent": 99, "on_the_dopant_percent": 0.3, "on_the_replaced_atom_when_undoped_percent": 0.8}, "scattering_potential_for_electrons_eV_ang3": 20.0, "dopant's_own_levels": [{"shell": "d", "lies": "in the conduction band", "mean_eV": 5.25, "range_eV": [5.17, 5.37], "filled_percent": 0, "on_the_dopant_percent": 57}, {"shell": "d", "lies": "in the conduction band", "mean_eV": 5.68, "range_eV": [5.65, 5.72], "filled_percent": 0, "on_the_dopant_percent": 54}], "energies_looked_at_eV": [-1.2, 6.2]}, "LAK, a meta-GGA made for gaps and bonding": {"k_mesh": "3×3×3, through Γ", "spin": "It was run without spin.", "outcome": "Each dopant gives 1 free electron to the host's conduction band, or 4.9×10²⁰ cm⁻³.", "undoped_gap_eV": 1.98, "gap_change_eV": 0.042, "conduction_edge": {"shift_eV": 0.027, "weight_kept_percent": 98, "on_the_dopant_percent": 0.4}, "valence_edge": {"shift_eV": -0.015, "weight_kept_percent": 97, "on_the_dopant_percent": 0.1}, "free_electrons": {"with_the_dopant": {"fermi_level_above_the_conduction_edge_eV": 0.746, "fermi_level_above_the_valence_edge_eV": 2.767, "absorption_edge's_rise_eV": 0.789, "optical_mass_in_electron_masses": 0.365, "unscreened_plasma_energy_eV": 1.36}, "undoped_in_a_uniform_background": {"gap_change_eV": 0.006, "fermi_level_above_the_conduction_edge_eV": 0.763, "absorption_edge's_rise_eV": 0.771, "optical_mass_in_electron_masses": 0.358, "unscreened_plasma_energy_eV": 1.37}, "undoped_with_rigid_bands": {"fermi_level_above_the_conduction_edge_eV": 0.762, "absorption_edge's_rise_eV": 0.764, "optical_mass_in_electron_masses": 0.359, "optical_mass_by_axis": {"across c": 0.357, "along c": 0.361}, "unscreened_plasma_energy_eV": 1.37, "states_at_the_fermi_level_per_eV_cm3": 1.2e+21}}, "band_at_the_fermi_surface": {"slope_over_the_undoped_band's": 0.98, "with_only_the_seven_nearest_put_down_to_the_array": 0.98, "with_the_array's_own_slowing": 0.98, "weight_kept_percent": 99, "on_the_dopant_percent": 0.3, "on_the_replaced_atom_when_undoped_percent": 0.7}, "scattering_potential_for_electrons_eV_ang3": 16.0, "dopant's_own_levels": [{"shell": "d", "lies": "in the conduction band", "mean_eV": 4.88, "range_eV": [4.76, 5.03], "filled_percent": 0, "on_the_dopant_percent": 58}], "energies_looked_at_eV": [-1.2, 5.5]}, "no_result": {"HSE06": "It wasn't run in this cell."}, "agreement": "The methods agree on the number of free carriers. At the undoped lattice the gap widens in r²SCAN, TASK and LAK. Against the rigid bands', the optical mass changes by no more than 8% in r²SCAN, TASK and LAK."}, "run_times": ["PBEsol relaxation of a doped cell in VASP, 6 runs (63 atoms): 279 to 776 s each on 8 vCPUs (AMD EPYC, Intel Xeon).", "r²SCAN relaxation of a doped cell in VASP, 6 runs (63 to 175 atoms): 1,731 to 6,745 s each on 32 vCPUs (AMD EPYC, Intel Xeon).", "r²SCAN bands of the doped cell in VASP (175 atoms): 4,905 s on 32 vCPUs (AMD EPYC).", "r²SCAN bands of the undoped cell in VASP (175 atoms): 2,347 s on 32 vCPUs (AMD EPYC).", "r²SCAN bands of the undoped cell with carriers in a uniform background in VASP (175 atoms): 4,016 s on 32 vCPUs (Intel Xeon).", "TASK bands of the doped cell in VASP (175 atoms): 7,300 s on 32 vCPUs (AMD EPYC).", "TASK bands of the undoped cell in VASP (175 atoms): 14,621 s on 32 vCPUs (AMD EPYC).", "TASK bands of the undoped cell with carriers in a uniform background in VASP (175 atoms): 7,512 s on 32 vCPUs (AMD EPYC).", "LAK bands of the doped cell in VASP (175 atoms): 4,213 s on 32 vCPUs (AMD EPYC).", "LAK bands of the undoped cell in VASP (175 atoms): 4,769 s on 32 vCPUs (AMD EPYC).", "LAK bands of the undoped cell with carriers in a uniform background in VASP (175 atoms): 3,983 s on 32 vCPUs (AMD EPYC).", "r²SCAN stress of the doped cell in VASP (175 atoms): 7,707 s on 32 vCPUs (AMD EPYC).", "r²SCAN stress of the undoped cell in VASP (175 atoms): 6,287 s on 32 vCPUs (AMD EPYC)."]}